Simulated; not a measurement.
{"formula": "Zr2Nb2Rh", "space_group": "I4/mmm", "property": "phonon-limited electrical resistivity", "method": {"name": "Harmonic phonons and their coupling to the electrons by linear response in r²SCAN, without spin–orbit coupling, and then the Boltzmann equation, whose result our own script scales to the converged plasma energy", "program": "dft", "known_error": "In our tests it gave 0.35 to 1.6 times the measured resistivities of 37 compounds, and typically 0.85 times."}, "notes": ["Its metals are perfectly ordered here, and a real alloy of them may not be. The resistivity is the ordered model's. Scattering by disorder is left out, and can far outweigh the phonons', so the disordered alloy's may be many times higher.", "The mesh of phonons stands for a supercell 14 Å wide. The electrons' smearing of 0.4 eV, with which the phonons were calculated, can hide a weak charge-density wave. For the sums over the Fermi surface, the phonons and their coupling were interpolated onto a much denser mesh.", "The resistivity that is given without an axis is the inverse of the conductivity's mean over directions, the mean free path is a mean too, and the plasma energy a root mean square.", "In our tests on 20 superconductors, λ in r²SCAN was typically 1.5 times the value inferred from experiment."], "caution": "Some of these results are doubtful; see the notes after them.", "structure": {"cell": {"a": 3.336, "c": 16.777}, "sites": [["Zr", "4e", 0, 0, 0.4032], ["Nb", "4e", 0, 0, 0.2054], ["Rh", "2a", 0, 0, 0]], "relaxed_in": "r²SCAN", "starting_structure": "a calculated one from the Alexandria database"}, "values": {"resistivity_300K_microohm_cm": 36, "resistivity_by_axis_300K_microohm_cm": {"a": 28, "c": 82}, "resistivity_rise_300K_percent_per_K": 0.36, "resistivity_77K_microohm_cm": 5.6, "resistivity_of_8nm_wire_along_best_of_three_axes_300K_microohm_cm": 36, "current_weighted_mean_free_path_300K_nm": 3.1, "drude_lifetime_300K_fs": 6.4, "electronic_thermal_conductivity_by_wiedemann_franz_300K_W_per_m_K": 21, "plasma_energy_eV": 4.6, "plasma_energy_by_axis_eV": {"a": 5.3, "c": 3.0}, "root_mean_square_fermi_speed_1e6_m_per_s": 0.4, "states_of_both_spins_at_fermi_level_per_eV_per_atom": 0.96, "electron_phonon_coupling_lambda": 0.7, "transport_electron_phonon_coupling": 0.67, "phonon_energy_below_which_half_of_the_transport_coupling_lies_meV": 18, "phonon_energy_below_which_half_of_the_resistivity_at_77K_lies_meV": 16}, "ground_state": {"method": "r²SCAN", "program": "dft", "energy_above_hull_meV_per_atom": 0, "magnetic_order": "none"}, "notes_on_the_results": {"notes": ["In μΩ cm, the resistivity is 1207 times the transport coupling, λ_tr, over the square of the plasma energy in eV, times 0.96 for how fully 300 K excites the phonons, and times 0.98 for the rest: the current favours the states that scatter least, and the bands change within kT of the Fermi level. The rise with temperature and the value at 77 K are by Ziman's formula, which at 77 K lay 10 to 80% above the full Boltzmann equation in our tests.", "The wire is a square one along a, the best of three directions at right angles, whose walls scatter every electron diffusely. Wires in other directions may differ: in our two tests on cubic metals, they gave up to 7% more in NiAl, and about twice as much in ReO₃.", "The mean free path isn't scaled to the converged plasma energy, and its convergence with the mesh for the Fermi surface wasn't checked. With an eighth of the points on the mesh for the Fermi surface, the resistivity comes out within 1%, and the wire's differs by under 1%. The full mesh's density of states is within 3% of the converged one. The phonons' own mesh wasn't refined. The phonons were calculated directly at none of the wavevectors that would double the primitive cell, so an instability there could be missed."]}, "run_times": {"this_property": ["r²SCAN single point, 2 runs (5 atoms): 3 s (100 k-points) and 7 s (1,125 k-points) on 4 vCPUs (AMD EPYC).", "r²SCAN relaxation (5 atoms, 512 k-points, 2 steps): 6 s on 4 vCPUs (AMD EPYC).", "r²SCAN DFPT electron–phonon coupling with its ground state, Boltzmann resistivity and Eliashberg equations (5 atoms, 200 k-points, 25-point q-mesh, 5,400-point fine k- and q-mesh): 24 min on 16 vCPUs (Intel Xeon).", "Together these used 6.3 vCPU-hours."]}}